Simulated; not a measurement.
{"formula": "GeTa3(PO4)6", "space_group": "R3", "property": "refractive index and optical absorption", "method": {"name": "r²SCAN by independent particles, moved to HSE06's gap, without excitons, local fields, phonons or spin–orbit coupling", "program": "dft", "known_error": "We have no test on magnets, and in our tests on 54 other crystals with direct gaps over 1.2 eV, it missed the refractive index measured below the gap by 3% on average."}, "notes": ["Spin–orbit coupling, which is left out, may change the gap and this spectrum.", "The onsets share the error of HSE06's gap. In our one test on a magnet of a 4d or 5d metal HSE06's gap was about 2 eV wider than the measured one, and in 44 magnetic insulators of 3d metals it missed by 0.7 eV on average.", "Coordinates of k are in the reciprocal axes of the conventional cell.", "The remaining notes are on the crystal's structure and ground state.", "The magnetic orders were compared without spin–orbit coupling, which is strong on Ta, and can change which is lowest.", "r²SCAN can choose the wrong magnetic order, or give one to a crystal that really has none."], "caution": "Some of these results are doubtful; see the notes after them.", "structure": {"cell": {"a": 8.588, "c": 21.866}, "sites": [["Ge", "3a", 0, 0, -0.0011], ["Ta", "3a", 0, 0, 0.2154], ["Ta", "3a", 0, 0, 0.4975], ["Ta", "3a", 0, 0, 0.712], ["P", "9b", 0.0097, 0.7293, 0.1015], ["P", "9b", 0.0154, 0.2994, 0.6067], ["O", "9b", -0.0057, 0.1881, 0.2636], ["O", "9b", 0.0286, 0.2033, 0.5491], ["O", "9b", 0.049, 0.8307, 0.76], ["O", "9b", 0.0605, 0.8574, 0.0473], ["O", "9b", 0.1646, 0.6918, 0.1106], ["O", "9b", 0.1595, 0.4557, 0.328], ["O", "9b", 0.1561, 0.6746, 0.8274], ["O", "9b", 0.1942, 0.4711, 0.6146]], "relaxed_in": "r²SCAN", "starting_structure": "a guess, made by putting other elements into another crystal's structure, and relaxing or resizing it with learned potentials"}, "values": {"refractive_index_at_long_wavelengths": 2.21, "electronic_permittivity": 5.01, "refractive_index_at_589_nm": 1.61, "refractive_index_at_589_nm_by_polarisation": {"across c": 1.71, "along c": 1.42}, "birefringence_at_long_wavelengths": 0.687, "birefringence_at_589_nm": 0.291, "abbe_number": null, "onset_of_direct_absorption_at_1_per_μm_eV": 0.73, "onset_above_band_gap_eV": 0.01, "onset_of_direct_absorption_at_10_per_μm_eV": 0.74, "direct_absorption_at_589_nm_per_μm": 0, "efficiency_of_an_ideal_solar_cell_0.5_μm_thick_by_direct_absorption_percent": 13.4}, "ground_state": {"method": "r²SCAN", "program": "dft", "energy_above_hull_meV_per_atom": 7, "magnetic_order": "ferromagnetic"}, "notes_on_the_results": {"notes": ["Every transition is moved up by 0.54 eV, which makes the least direct gap 0.73 eV, as in HSE06. That is also its band gap, to within 0.02 eV.", "The transition across r²SCAN's least direct gap, at a point near k = (0.13, 0.17, 0.13), is weak: its Kane energy 2|p|²/m is 0.04 eV, as a mean over polarisations (0.02 across c and 0.08 along c). No transition at that point up to 3.0 eV higher has a mean Kane energy of 1 eV. But absorption is strong just above that gap, so the transition across the least direct gap doesn't describe the edge.", "Up to 8 eV, the mean ε₂, smoothed, has peaks of 6.6 at 0.8 eV and 3.3 at 6.1 eV.", "The mean index rises by 0.1224 from 656 to 486 nm, for an Abbe number of 5.0, which doesn't count, since the crystal absorbs at or near those wavelengths.", "The mean indices, the absorption, its onsets and the efficiency are from n and k averaged over the three principal polarisations, whose permittivities are the eigenvalues of the complex tensor. The electronic permittivity is the mean of those eigenvalues in the static limit, and so needn't be the mean index squared.", "Sunlight (AM1.5G) offers 59.8 mA/cm² above the band gap of 0.72 eV, of which a film 500 nm thick on a mirror, with no reflection at its front, absorbs 34.3. With only the radiative loss of a perfect absorber with that gap, a film's efficiency would be 13.4%. That is as uncertain as the absorption near the edge.", "The shift exceeds the gap that it corrects, so the strength of the absorption near the edge is uncertain. Where that absorption is strong, the index is uncertain too, even at long wavelengths. In a magnet one shift for all transitions is crude, and those within an ion's own shell, which colour many such crystals, are missing.", "HSE06 can hold up moments and open a false gap in a compound of a 4d or 5d metal that is really a metal, as many ruthenates and molybdates are.", "The remaining notes are on the crystal's structure and ground state.", "Without a U, the gap in r²SCAN of a compound with moments on an open d shell can be several times too narrow."]}, "run_times": {"this_property": ["HSE06 single point with band energies, 3 runs (34 atoms, 16 k-points, spin-polarised): from 2.0 min (bands at 3 k-points) to 5.4 min (bands at 19 k-points) on 16 vCPUs (AMD EPYC), summing to 10 min.", "PBEsol+U single point, 2 runs (34 atoms, 9 k-points, spin-polarised): 16 to 17 s each on 4 vCPUs (AMD EPYC).", "PBEsol+U search for the lowest filling of the orbitals (34 atoms, 9 k-points, spin-polarised, light settings): 61 s on 4 vCPUs (AMD EPYC).", "HSE06 single point with band energies (34 atoms, 16 k-points, bands at 5 k-points, spin-polarised): 6.3 min on 16 vCPUs (AMD EPYC).", "r²SCAN single point with independent-particle optics, 2 runs (34 atoms, 98 k-points, spin-polarised): 78 s (1 k-point for the optics, 54 empty bands) and 16 min (116 empty bands) on 16 vCPUs (AMD EPYC).", "Together these used 9.2 vCPU-hours."]}}